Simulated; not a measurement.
{"formula": "Ac2CoMnO6", "space_group": "Fm-3m", "property": "electric field gradients and quadrupole couplings", "method": {"name": "r²SCAN+U (U = 2.3 eV on Co and 1.7 eV on Mn)", "program": "dft", "known_error": "In our tests on 74 crystals, none a known magnet or with a U, 83 quadrupole couplings lay typically 10% from the measured ones, but small ones can be far off, and in four salts with nearly degenerate d orbitals Fe's Mössbauer splittings were mostly 1.6 to 3 times too large."}, "notes": ["The gradients are for atoms at rest. Vzz is the tensor's principal value of largest size. A coupling is the size of eQVzz/h, for the isotope's tabulated quadrupole moment Q (Stone, IAEA, INDC(NDS)-0833, 2021).", "We haven't compared a gradient at Ac with measurement, so the known error doesn't cover it.", "The gradients are those of the magnetic state, whose order, uneven filling of the orbitals or slight distortion can give a site a gradient or an asymmetry that the structure's symmetry forbids. Where it makes a site's atoms differ, the largest is given. An NQR line leaves out the hyperfine field of that order, which would split it.", "The values leave out spin–orbit coupling.", "The remaining notes are on the crystal's structure and ground state.", "In our tests on oxides, the gap in r²SCAN with a U missed measured ones by 0.5 eV on average, and was about as often too wide as too narrow.", "r²SCAN+U can choose the wrong magnetic order, or give one to a crystal that really has none."], "caution": "The crystal's structure or ground state is in some doubt; see the notes after the results.", "structure": {"cell": {"a": 7.883}, "sites": [["Co", "4a", 0, 0, 0], ["Mn", "4b", 0.5, 0.5, 0.5], ["Ac", "8c", 0.25, 0.25, 0.25], ["O", "24e", 0.2581, 0, 0]], "relaxed_in": "r²SCAN+U (U = 2.3 eV on Co and 1.7 eV on Mn)", "starting_structure": "a calculated one from the Alexandria database"}, "values": {"sites": {"Co": {"Vzz_1e21_V_per_m2": 10.6, "asymmetry": 0.0, "isotope": "59Co", "quadrupole_coupling_size_MHz": 108, "highest_NQR_line_MHz": 23.2}, "Mn": {"Vzz_1e21_V_per_m2": -0.008, "asymmetry": 0.0, "isotope": "55Mn", "quadrupole_coupling_size_MHz": 0.064, "highest_NQR_line_MHz": 0.019}, "Ac": {"Vzz_1e21_V_per_m2": 1.43, "asymmetry": 0.0}, "O": {"Vzz_1e21_V_per_m2": 7.05, "asymmetry": 0.08, "Vzz_axis": "along ⟨100⟩ (along its bonds to Co and Mn)", "isotope": "17O", "quadrupole_coupling_size_MHz": 4.37, "highest_NQR_line_MHz": 1.31}}}, "ground_state": {"method": "r²SCAN+U", "program": "dft", "energy_above_hull_meV_per_atom": 0, "magnetic_order": "ferromagnetic"}, "notes_on_the_results": {"notes": ["Among the atoms of O, Vzz lies along 3 different directions.", "By Löwdin's projections, O's p orbital along the axis of Vzz holds 1.57 electrons, and the two across it 1.70 each on average. These counts move charge from anions to cations, so they compare only between sites with like neighbours, and to about 0.03 electron. In our tests an imbalance of under 0.2 electron followed the gradient poorly.", "The remaining notes are on the crystal's structure and ground state.", "The electrons with a U may settle in several states, and this is the lowest that a search found in this cell."]}, "run_times": {"this_property": ["r²SCAN+U single point with electric field gradients (10 atoms, 8×8×8 k-mesh, spin-polarised): 83 s on 4 vCPUs (Intel Xeon).", "r²SCAN+U single point (10 atoms, 8×8×8 k-mesh, spin-polarised): 73 s on 4 vCPUs (Intel Xeon).", "Together these used 10 vCPU-minutes."]}}